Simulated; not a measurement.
{"formula": "Zr5Fe4Au", "space_group": "P4/mmm", "property": "electric field gradients and quadrupole couplings", "method": {"name": "r²SCAN", "program": "dft", "known_error": "These runs use the DFT code's usual PAW data, as the ground state did."}, "notes": ["The gradients are for atoms at rest. Vzz is the tensor's principal value of largest size. A coupling is the size of eQVzz/h, for the isotope's tabulated quadrupole moment Q (Stone, IAEA, INDC(NDS)-0833, 2021). A site's number counts its element's sites in the structure's order.", "Spin–orbit coupling is left out, which can move the gradients at and beside Au. In our tests it moved some heavy elements' by next to nothing, and Bi's in Bi₂Se₃ by over half.", "The gradients are those of the magnetic state, whose order, uneven filling of the orbitals or slight distortion can give a site a gradient or an asymmetry that the structure's symmetry forbids. Where it makes a site's atoms differ, the largest is given. An NQR line leaves out the hyperfine field of that order, which would split it.", "The remaining notes are on the crystal's structure and ground state.", "r²SCAN puts the magnetic metals Cr, Fe and Co too low in energy beside many of their compounds, so one that has been made can seem unstable, most of all where that element is among its competing phases.", "r²SCAN can give a metal moments that are too large, or that the real one lacks, and can choose the wrong order."], "caution": "Some of these results are doubtful; see the notes after them.", "structure": {"cell": {"a": 3.238, "c": 16.561}, "sites": [["Zr", "1a", 0, 0, 0], ["Zr", "2g", 0, 0, 0.1935], ["Zr", "2g", 0, 0, 0.3847], ["Fe", "2h", 0.5, 0.5, 0.0963], ["Fe", "2h", 0.5, 0.5, 0.2929], ["Au", "1d", 0.5, 0.5, 0.5]], "relaxed_in": "r²SCAN", "starting_structure": "a guess, made by putting other elements into a known structure and scaling its cell"}, "values": {"sites": {"Zr1": {"Vzz_1e21_V_per_m2": 1.05, "asymmetry": 0.0, "isotope": "91Zr", "quadrupole_coupling_size_MHz": 4.48, "highest_NQR_line_MHz": 1.34}, "Zr2": {"Vzz_1e21_V_per_m2": null}, "Zr3": {"Vzz_1e21_V_per_m2": 1.36, "asymmetry": 0.0, "isotope": "91Zr", "quadrupole_coupling_size_MHz": 5.8, "highest_NQR_line_MHz": 1.74}, "Fe1": {"Vzz_1e21_V_per_m2": 0.16, "asymmetry": 0.0}, "Fe2": {"Vzz_1e21_V_per_m2": 0.95, "asymmetry": 0.0}, "Au": {"Vzz_1e21_V_per_m2": -17.4, "asymmetry": 0.0, "Vzz_axis": "along c", "isotope": "197Au", "quadrupole_coupling_size_MHz": 230, "highest_NQR_line_MHz": 115}}}, "ground_state": {"method": "r²SCAN", "program": "dft", "energy_above_hull_meV_per_atom": 125, "magnetic_order": "antiferromagnetic"}, "notes_on_the_results": {"notes": ["In 10²¹ V/m², Vzz comes out as −0.71 (asymmetry 0.00) at Zr2. That isn't given as a value, since it changes much with the k-points.", "By Löwdin's projections in the DFT code, Au's d orbitals hold 9.56 electrons, and dxy + dx²−y² − (dxz + dyz)/2 − dz² is +0.02, with z along the axis of Vzz. These counts move charge from anions to cations, so they compare only between sites with like neighbours, and to about 0.03 electron. A positive imbalance makes Vzz more positive, but uneven p orbitals, which aren't counted, often outweigh it.", "The gradient at Au is less sure than the known error says. Those of linear gold(I) were 11 to 38% too small, and those of square-planar gold(III) up to 1.9 mm/s off, most of all where the measured one is near zero.", "At Zr1, Zr3, Fe1 and Fe2, a coarser mesh of k-points may change the gradient by up to a quarter, or by 0.04 × 10²¹ V/m² where it is small."]}, "run_times": {"this_property": ["r²SCAN single point with electric field gradients (20 atoms, 578 k-points, spin-polarised): 5.3 min on 16 vCPUs (Intel Xeon).", "r²SCAN single point with electric field gradients on a coarser k-mesh as a check (20 atoms, 242 k-points, spin-polarised): 4.8 min on 4 vCPUs (Intel Xeon).", "r²SCAN single point (20 atoms, 242 k-points, spin-polarised): 2.1 min on 16 vCPUs (AMD EPYC).", "Together these used 2.3 vCPU-hours."]}}